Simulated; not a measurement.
{"formula": "TlMgCrF6", "space_group": "Ima2", "property": "orbital make-up of the electronic states", "method": {"name": "r²SCAN+U (U = 1 eV on Cr), with Löwdin's projections of the states", "program": "our DFT code", "known_error": "In our tests on eleven compounds of Cr to Ni, VASP's U, which acts on other orbitals than our DFT code's, gave the d states 1 to 9 points more of the valence edge, in one made the lowest empty state another band's, and moved the d states' centre up by up to 0.4 eV and the anion's p down by up to 0.6 in the five where those were compared, while another choice of orbitals often changes a share by 10 to 60% of itself."}, "notes": ["Our DFT code projects the states on free atoms' orbitals, made orthogonal by Löwdin's method, and our own script averages over energy, so counts and shares are approximate.", "A shell's centre is the mean energy of the middle 80% of its filled states, over all its element's atoms, and its marks are the means around their 10% and 90% points. Its count includes its share of the bonds, so a formally empty shell has one too.", "What a shell has below the lowest energy that is counted, as in the 2s bands of N, O and F, is left out, so its count can be short.", "Energies are from the valence-band top, and states are counted down to −12 eV, or −17 for Tl 6s. A shell may have gaps between its marks, so its centre is a mean and needn't be a level. Weight in a distant band can pull a mark far out, and the centre too.", "The U lowers the filled states of the shell that it acts on and raises the empty ones, so these figures depend on its size.", "The shares of the highest filled and the lowest empty state are means over any states that are degenerate with them. Those within 0.3 eV can differ, since a flatter band nearby can outweigh that state.", "The rest of the states lies in shells that aren't named, such as most elements' outer s, or in no orbital, as between the atoms. Most metals' empty p shells aren't projected on, so their neighbours' counts and shares take in part of that weight.", "These states are calculated without spin–orbit coupling, which would split Tl 6p.", "The remaining notes are on the crystal's structure and ground state.", "In our tests on five chlorides and bromides, the gap in r²SCAN with a U was up to 1.5 eV too narrow. We have tested no fluoride, whose gap may be several eV too narrow.", "r²SCAN+U can choose the wrong magnetic order, or give one to a crystal that really has none."], "caution": "The crystal's structure or ground state is in some doubt; see the notes after the results.", "values": {"filled_shells": {"Tl 6s": {"electrons_per_atom": 1.9, "centre_eV": -2.58, "lower_mark_eV": -4.9, "upper_mark_eV": -1.4}, "Tl 6p": {"electrons_per_atom": 0.4, "centre_eV": -3.3, "lower_mark_eV": -4.9, "upper_mark_eV": -1.0}, "Cr 3d": {"electrons_per_atom": 3.8, "centre_eV": -2.07, "lower_mark_eV": -5.2, "upper_mark_eV": -0.1}, "F 2p": {"electrons_per_atom": 5.7, "centre_eV": -3.51, "lower_mark_eV": -5.2, "upper_mark_eV": -2.1}}, "shares_within_0.3_eV_of_the_valence_band_top_percent": {"Cr 3d": 68, "F 2p": 27, "Tl 6p": 1, "Tl 6s": 1, "the rest": 3}, "shares_within_0.3_eV_of_the_conduction_band_bottom_percent": {"Cr 3d": 79, "F 2p": 12, "Tl 6p": 1, "the rest": 8}, "shares_of_the_highest_filled_state_percent": {"Cr 3d": 64, "F 2p": 30, "Tl 6s": 2, "Tl 6p": 1, "the rest": 3}, "shares_of_the_lowest_empty_state_percent": {"Cr 3d": 81, "F 2p": 10, "the rest": 8}}, "structure": {"cell": {"a": 7.252, "b": 10.238, "c": 7.271}, "sites": [["Tl", "4b", 0.25, 0.1605, 0], ["Mg", "4a", 0, 0, 0.4061], ["Cr", "4b", 0.25, 0.7498, 0.1515], ["F", "4b", 0.25, 0.0732, 0.3909], ["F", "4b", 0.25, 0.6865, 0.4015], ["F", "8c", 0.0592, 0.6305, 0.095], ["F", "8c", 0.0634, 0.6253, 0.7055]], "relaxed_in": "r²SCAN+U (U = 1 eV on Cr)", "starting_structure": "a calculated one from the Alexandria database"}, "ground_state": {"method": "r²SCAN+U", "program": "our DFT code", "energy_above_hull_meV_per_atom": 0, "magnetic_order": "antiferromagnetic", "kind_of_order_is_decided_in_this_method": false}, "notes_on_the_results": {"notes": ["The remaining notes are on the crystal's structure and ground state.", "The crystal's relaxation began in space group Imma with 18 atoms in the primitive cell, and didn't keep that symmetry.", "The magnetic order is undecided, since the lowest states are too close to rank with confidence.", "The gap depends on the order: in r²SCAN+U and on the same k-points, another state, with a net moment of 3.0 μB per formula unit, has a gap that is 0.45 eV narrower."]}, "run_times": {"this_property": ["Our DFT code, r²SCAN+U single point with density of states (36 atoms, 48 k-points, 405-point k-mesh for the density of states, spin-polarised): 14 min on 16 vCPUs (Intel Xeon)."]}}